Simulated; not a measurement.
{"material": "amorphous Sn₀.₆Zn₀.₄O₁.₆ on Si", "family": "amorphous insulators on silicon, germanium and other cubic channels", "design": {"channel": "Si", "host": "Sn", "guest": "Zn", "share": 0.4, "nitrogen": 0}, "what": "band alignment of amorphous Sn₀.₆Zn₀.₄O₁.₆ and Si(001), as the mean of 10 stacks", "method": "A stack is periodic, with two abrupt interfaces on Si(001), and has no native oxide, interlayer, hydrogen or fixed charge. The insulator has just enough extra anions to take the electrons of the faces' cut bonds. The insulator was melted and quenched between the faces by the learned potential PET-MAD, with every mass set to 25 u, under restraints that keep the channel whole, its back bonds free of anions, the anions apart and the film unpolarised. Then r²SCAN relaxed it for up to about eight steps at one k-point, with the channel's inner planes held, and lined up the two sides by the potentials at their atoms. The insulator's edges are medians over 6 cells of the glass alone, which PET-MAD quenched and r²SCAN relaxed. They are from PBE0 with 1/ε∞ of exact exchange, in one snapshot of PET-MAD's zero-point and 300 K vibrations. The channel's edges are HSE06's at r²SCAN's lattice, with the valence edge raised as spin–orbit coupling raises r²SCAN's. The code is our DFT code, but for the channel's lattice and spin–orbit shift and the glass's ε∞, which are VASP's. The optical permittivity is from r²SCAN in VASP.", "check_against_measurements": {"summary": "This method failed its check, against internal photoemission from one group on 12 channels and photoemission from seven groups on silicon. Between channels, a change in the insulator's conduction edge over the channel's valence edge was 0.68 eV off (root mean square), where 0.5 was allowed and predicting no change gives 0.70. A change of insulator was 0.69 eV off for electrons, against 0.64, and 0.87 for holes, against 0.92. Without silica, both were about twice as far off as predicting no change. Against internal photoemission, the conduction edges of insulators other than silica lay 0.5 eV too low on silicon, on average, and 0.5 eV too high on germanium. Barriers for holes were 0.7 eV too high on average, and Al₂O₃'s and HfO₂'s on silicon 0.9 to 2.3 eV too high. Nine of the alloy channels weren't compared, SiGe among them. The channel's gap, which the barrier for electrons subtracts, is unchecked, as are the density, the permittivity and the bonds.", "properties": {}}, "caveats": ["The potential feels no long-range field, and it sets where the ions near the interface end up, and so the interface's dipole. Melting eight pairs again in r²SCAN moved their mean barriers by up to 0.7 eV, and the standard errors leave that out.", "A stack has a gap if r²SCAN gives it over 0.3 eV at its one k-point. The others are averaged in, and the mean is unsound if they are the majority.", "By our own rule, a cell is partly crystallised if its cations' strongest Bragg peak is over half a perfect crystal's. Glassy ones have 0.15 to 0.4 of it, and some lie between.", "The hybrid's gaps of these glasses can miss those of real films by about 2 eV either way. Silica's is 9.9 eV against a measured 8.9 (Afanas'ev and Stesmans, 2000)."], "percent_of_stacks_with_a_gap": 0.0, "channel_gap_ev": 1.117, "values": {"electron_barrier_ev": null, "hole_barrier_ev": null, "insulator_gap_ev": 2.995, "density_g_cm3": 5.931, "optical_permittivity": 4.108}, "standard_errors_of_sampling": {"electron_barrier_ev": 0.07, "hole_barrier_ev": 0.091, "insulator_gap_ev": 0.074, "density_g_cm3": 0.047, "optical_permittivity": 0.025}, "standard_deviation_between_stacks_ev": 0.205, "with_the_glass_edges_from": {"r2scan": {"electron_barrier_ev": null, "hole_barrier_ev": null}, "hse06": {"electron_barrier_ev": null, "hole_barrier_ev": null}, "dielectric_dependent_pbe0_at_rest": {"electron_barrier_ev": null, "hole_barrier_ev": null}}, "partly_crystallised_but_counted_with_the_rest": {"stacks": "0 of 10", "cells_of_the_glass": "0 of 6"}, "definitions": "The barrier for holes is the channel's valence edge less the insulator's, and that for electrons is the insulator's conduction edge less the channel's. By our own rule, the glass's valence edge passes over one filled level for every 20 anions, which in oxides usually puts it 0.2 to 0.7 eV under the highest, and with nitrogen can put it further. Its conduction edge passes over up to as many empty levels that are spread over fewer than ten atoms.", "notes_on_the_results": {"why_null": "Most of this design's stacks have no gap, so charge can cross their interfaces and pin the line-up. The mean barriers are left null, as are those of each stack with no gap."}, "run_times": ["r²SCAN and HSE06 on the channel's crystal in our DFT code (8 atoms): 26 s on 16 vCPUs (Intel Xeon).", "melt, quench and vibrations of the glass with PET-MAD, 6 runs (117 atoms): 1,052 to 2,542 s each on 4 vCPUs (AMD EPYC, Intel Xeon).", "r²SCAN relaxation of the glass in our DFT code, 6 runs (117 atoms): 129 to 874 s each on 16 vCPUs (AMD EPYC, Intel Xeon).", "levels of the glass in our DFT code, once with HSE06 and twice with dielectric-dependent PBE0, 6 runs (117 atoms): 450 to 841 s each on 16 vCPUs (AMD EPYC, Intel Xeon).", "melt and quench of the insulator on the channel with PET-MAD, 10 runs (234 atoms): 573 to 1,590 s each on 16 vCPUs (AMD EPYC, Intel Xeon).", "r²SCAN relaxation of the stack in our DFT code, 10 runs (234 atoms): 119 to 229 s each on 16 vCPUs (AMD EPYC, Intel Xeon)."]}